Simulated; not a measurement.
{"formula": "LiB3O5", "space_group": "Pna2_1", "property": "relaxed structure and ground state", "method": {"name": "rVV10", "program": "VASP 6.6.1", "in_general": "The crystal is relaxed with density functional theory in VASP, a plane-wave PAW code, using rVV10, a nonlocal van der Waals functional, with spin. DFT starts from a learned potential's guess (PET-MAD or PET-OMat) where that lies near the starting structure, and from the starting structure too where the guess goes far. A few collinear magnetic orders are tried wherever a moment survives, and the relaxation keeps the starting symmetry unless such an order lowers it. All this is at 0 K, for perfectly ordered crystals, without zero-point energy, spin–orbit coupling or a Hubbard U. VASP gives the energies, forces and stresses, and our own optimiser moves the atoms and the cell, with the stress corrected for the finite cutoff."}, "values": {"volume_Å3_per_atom": 9.02, "density_g_per_cm3": 2.44, "formation_energy_eV_per_atom": -2.537, "band_gap_eV": 6.18, "least_direct_gap_eV": 6.18, "magnetic_order": "none"}, "structure": {"cell": {"a": 8.395, "b": 7.381, "c": 5.241}, "sites": [["Li", "4a", 0.0827, 0.0679, 0], ["B", "4a", 0.0093, 0.6655, 0.1378], ["B", "4a", 0.1574, 0.7492, 0.7594], ["B", "4a", 0.1959, 0.4425, 0.9412], ["O", "4a", 0.0587, 0.7997, 0.9636], ["O", "4a", 0.0855, 0.5035, 0.1418], ["O", "4a", 0.117, 0.293, 0.7941], ["O", "4a", 0.1582, 0.8741, 0.5642], ["O", "4a", 0.2415, 0.5908, 0.7591]], "relaxed_in": "rVV10", "starting_structure": "a measured one from the Crystallography Open Database", "before_relaxation": {"space_group": "Pna2_1", "cell": {"a": 8.444, "b": 7.378, "c": 5.142}, "sites": [["Li", "4a", 0.0872, 0.0667, 0], ["B", "4a", 0.0097, 0.6643, 0.1448], ["B", "4a", 0.1571, 0.7485, 0.7651], ["B", "4a", 0.1943, 0.4432, 0.9481], ["O", "4a", 0.0581, 0.7978, 0.9694], ["O", "4a", 0.0865, 0.5044, 0.152], ["O", "4a", 0.1161, 0.2954, 0.8008], ["O", "4a", 0.1613, 0.8748, 0.5707], ["O", "4a", 0.2388, 0.5903, 0.7646]]}}, "measured": ["Measured at 293 K: a = 8.444 Å, b = 7.378 Å and c = 5.142 Å (Acta Crystallographica B, 1997; COD 2101954). The relaxed volume is 1.4% larger. In the measured cell, the relaxed fractional coordinates put every atom within 0.05 Å of its measured place."], "notes_on_the_results": {"notes": ["Relaxed LiB₃O₅: space group Pna2_1, 36 atoms in the primitive cell, 9.02 Å³ per atom, 2.44 g/cm³", "Neighbours: Li has 4 O (2 at 2.00, 1 at 2.01 and 1 at 2.09 Å) [LiO₄, with angles of 93 to 142°; 1 more O at 2.77 Å]. B1 and B2 have 3 O at 1.36 to 1.41 Å. B3 has 4 O (2 at 1.47 and 2 at 1.50 Å). O1, O3, O4 and O5 have 2 B at 1.37 to 1.50 Å (119 to 124° apart) and 1 Li at 2.00 to 2.09 Å. O2 has 2 B at 1.36 and 1.47 Å (124° apart). The shortest Li–Li distance is 3.13 Å.", "Formation energy: −2.537 eV per atom, from bcc Li (space group Im-3m), α-rhombohedral B (space group R-3m) and O₂ molecules.", "Magnetism: no moments survive from a start with parallel spins.", "Band gap (rVV10): 6.18 eV, direct, at Γ."]}, "run_times": {"this_calculation": ["The learned potential PET-MAD, first guess at the structure, which DFT may not use (36 atoms): 16 s on 4 vCPUs (Intel Xeon).", "VASP, rVV10 single point, 2 runs (36 atoms): 99 s (16 k-points, spin-polarised, light settings) and 2.1 min (60 k-points) on 32 vCPUs (AMD EPYC).", "The learned potential PET-OMat, finite-difference Hessian to precondition DFT's relaxation (36 atoms): 11 s on 4 vCPUs (AMD EPYC).", "VASP, rVV10 relaxation (36 atoms, 16 k-points, 4 steps): 3.3 min on 32 vCPUs (AMD EPYC).", "VASP, rVV10 single point with band energies (36 atoms, 45 k-points, bands at 68 k-points): 2.2 min on 32 vCPUs (AMD EPYC).", "Together these used 4.9 vCPU-hours."]}}